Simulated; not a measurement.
{"formula": "Y2PdGa", "space_group": "P2_1/m", "property": "optical response and colour of a metal", "method": {"name": "r²SCAN", "program": "dft", "known_error": "In our tests on 21 metals, its reflectance near 633 nm missed the measured one by 4 percentage points in the median, but by 19 to 28 in copper, TiN and AuAl₂, and in an earlier test by 38 in VN."}, "notes": ["The spectrum is that of independent particles, without local fields or spin–orbit coupling. The free electrons' damping isn't calculated, but taken as 0.1 eV. The transitions between bands are smeared by 0.1 eV, and their lifetimes, which would smooth peaks and dips, are left out.", "A reflectance is a flat surface's at normal incidence, and the colour is that of its mirror reflection in daylight. They and ε are means over polarisations. The film is free-standing and has that mean ε, and the sunlight is AM1.5G. The sphere is far smaller than the wavelength, and a value for a range is a mean over photon energy.", "The lowest plasmon is taken as the first energy at which ε₁ rises through zero with an ε₂ under 2, or under 5 if that zero is sharp. The strongest peak of energy loss can lie far higher. Over 8 eV ε₁ often grazes zero, so the plasmon can be many eV wide, and another zero could have counted. Its energy hasn't been tested against measurement."], "structure": {"cell": {"a": 5.924, "b": 4.481, "c": 7.485, "beta": 111.75}, "sites": [["Y", "2e", 0.1803, 0.25, 0.4142], ["Y", "2e", 0.7176, 0.25, 0.927], ["Pd", "2e", 0.1597, 0.25, 0.7946], ["Ga", "2e", 0.6208, 0.25, 0.2979]], "relaxed_in": "r²SCAN", "starting_structure": "a calculated one from the Alexandria database"}, "values": {"unscreened_plasma_energy_of_free_electrons_eV": 2.89, "least_unscreened_plasma_energy_over_polarisations_eV": 2.38, "polarisation_of_plasmon_and_onset": "in the direction in which the crystal conducts best", "lowest_plasmon_eV": 12.82, "interband_onset_eV": null, "reflectance_percent": {"450 nm": 41, "550 nm": 53, "633 nm": 59, "650 nm": 60}, "permittivity_at_633_nm": {"ε1": -6.9, "ε2": 13}, "interband_ε2": {"0.5 eV": 46, "0.75 eV": 51, "1 eV": 46, "1.25 eV": 31, "1.5 eV": 24, "2 eV": 13, "3 eV": 5.8, "5 eV": 7.3}, "plasmonic_quality_−ε1/ε2_at_633_nm": 0.51, "colour_CIELAB": {"L*": 78, "a*": 0, "b*": 12, "C*": 12}, "sunlight_absorbed_by_an_opaque_piece_percent": 41, "daylight_through_a_10_nm_film_percent": 38, "width_of_hyperbolic_range_eV": 0.0, "absorption_of_a_small_sphere_in_water_um2_per_um3": {"400 to 700 nm": 27, "700 to 1350 nm": 5.4}, "mean_interband_ε2_from_800_to_2500_nm": 40}, "ground_state": {"method": "r²SCAN", "program": "dft", "energy_above_hull_meV_per_atom": 45, "magnetic_order": "none"}, "notes_on_the_results": {"notes": ["The free electrons' plasma energy is 2.89 eV (3.4 along b, 2.8 at 52° from a and 2.4 at 30° from c). The plasmon is given for light polarised in the direction in which the crystal conducts best. That polarisation's ε₁ first rises through zero at 0.60 eV, but with an ε₂ of 45 that is too damped to count as a plasmon. The lowest zero that is sharp, or has little loss, is the plasmon at 12.82 eV.", "Up to 8 eV, the mean ε₂ of the transitions between bands has a local peak of 9.0 at 4.1 eV. For light polarised in the direction in which the crystal conducts best, the ε₂ of the transitions between bands is already over 1 at 0.3 eV, the lowest energy that is looked at, so no onset is given. A clear window, in which it stays under 1 just above the plasmon, is looked for only where the plasmon lies under 5 eV.", "At 633 nm, by axis, ε is −11 + 17i perpendicular to the ab plane, −5.4 + 13i along a and −4.5 + 11i along b. Depending on the polarisation, the reflectance runs from 54 to 65%, a contrast of 11 points.", "Between 0.5 and 5 eV, a small sphere of it in water absorbs with its most prominent peak at 3.00 eV, where its cross-section for each volume is 39 μm² per μm³ and ε is −3.1 + 5.9i for the polarisation that absorbs most. By 5 eV that cross-section has risen further, to 60. The sphere's plasmon needs ε₁ near −3.5 and a small ε₂.", "From 3.95 eV to 5.27 eV, ε₁ is negative for one polarisation and positive for another, and that is the widest of several such stretches. But to count as hyperbolic it has to be larger in size than ε₂ in both, and no such range is 0.05 eV wide. Within that stretch it comes nearest at 4.36 eV, where ε is −1.3 + 6.9i at 5° from c and 1.8 + 7.8i nearly perpendicular to the bc plane."]}, "run_times": {"this_property": ["r²SCAN single point with independent-particle optics (8 atoms, 300 k-points, 150-point k-mesh for the optics, 137 bands, k·p interpolation between the k-points): 96 s on 4 vCPUs (AMD EPYC)."]}}